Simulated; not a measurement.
{"series": "Capture at the levels of P_Si in β-Si₃N₄", "what_changes": "the charge", "about": "These values are gathered from the members' own records, and the series may have further members that aren't given here. A pair of members is compared in the methods that have both. The methods disagree on it if two put it in opposite orders, each by more than any stated margin, and it's otherwise too close to tell if one is within that margin. Signs are counted likewise. A percentage is null where the mean size is within the margin. Agreement between methods doesn't show that they're right.", "quantities": [{"quantity": "the level above the valence band, in eV", "methods_and_checks": ["DFT, in supercells of 120 to 224 sites, with the screened hybrid HSE06, r²SCAN with 1/ε∞ of exact exchange (DD-r²SCAN), the middle-range hybrid HISS and plain r²SCAN. Each has its own band edges and its own curves, along the line between the two charges' minima. A small v is a vacancy. HSE06's levels passed their lab check, missing 55 measured ones, mostly in Si, Ge and GaN, by 0.13 eV on average (10% of the gap), while HISS's and r²SCAN's failed it. HSE06's differences within a host missed by 0.14 eV, nearly their own mean size, its only three in oxides were about 0.4 eV too shallow, and no gate oxide or silicon nitride was checked."], "members": [{"member": "(+1/0)", "note": "0 is never the stable charge.", "HSE06": 4.73, "DD-r²SCAN": 5.28, "HISS": 5.37, "r²SCAN": 4.01}, {"member": "(0/-1)", "note": "0 is never the stable charge. Its own record has further notes. In P_Si(-1), P has left its site.", "HSE06": 3.25, "DD-r²SCAN": 3.82, "HISS": 3.78, "r²SCAN": 2.6}, {"member": "(-1/-2)", "note": "-2 is never the stable charge. Its own record has further notes. In P_Si(-1), P has left its site. In P_Si(-2), P has left its site.", "HSE06": 5.27, "DD-r²SCAN": 5.77, "HISS": 5.85, "r²SCAN": 4.53}, {"member": "(-2/-3)", "note": "-2 is never the stable charge. Its own record has further notes. In P_Si(-2), P has left its site. In P_Si(-3), P has left its site.", "HSE06": 4.68, "DD-r²SCAN": 5.32, "HISS": 5.28, "r²SCAN": 4.08}], "agreement": {"margin": 0.03, "all methods": {"on_each_member's_sign": {"agree": 4, "disagree": 0}, "on_each_pair's_order": {"agree": 5}}, "DD-r²SCAN against HSE06": {"on_each_member's_sign": {"agree": 4, "disagree": 0}, "on_each_pair's_order": {"agree": 5}, "mean_difference": 0.565, "mean_absolute_difference_as_percent_of_the_mean_size": 12.6, "mean_absolute_difference_in_changes_between_members_as_percent_of_their_mean_size": 7.2}, "HISS against HSE06": {"on_each_member's_sign": {"agree": 4, "disagree": 0}, "on_each_pair's_order": {"agree": 6, "disagree": 0}, "mean_difference": 0.588, "mean_absolute_difference_as_percent_of_the_mean_size": 13.1, "mean_absolute_difference_in_changes_between_members_as_percent_of_their_mean_size": 5.7}, "r²SCAN against HSE06": {"on_each_member's_sign": {"agree": 4, "disagree": 0}, "on_each_pair's_order": {"agree": 5}, "mean_difference": -0.677, "mean_absolute_difference_as_percent_of_the_mean_size": 15.1, "mean_absolute_difference_in_changes_between_members_as_percent_of_their_mean_size": 8.0}}}, {"quantity": "the mean of the two charges' relaxation energies, in eV", "methods_and_checks": ["DFT, in supercells of 120 to 224 sites, with the screened hybrid HSE06, r²SCAN with 1/ε∞ of exact exchange (DD-r²SCAN), the middle-range hybrid HISS and plain r²SCAN. Each has its own band edges and its own curves, along the line between the two charges' minima. A small v is a vacancy. These missed their lab check: 20 in HSE06, mostly in GaN, were too large by 0.17 eV on average (53% of their mean), as an offset and not a factor, though changes within a host were good to 28%."], "members": [{"member": "(+1/0)", "note": "0 is never the stable charge. HSE06's, HISS's and r²SCAN's rest on an extended curve.", "HSE06": 1.57, "DD-r²SCAN": 1.64, "HISS": 1.76, "r²SCAN": 1.57}, {"member": "(0/-1)", "note": "0 is never the stable charge. Its own record has further notes. In P_Si(-1), P has left its site.", "HSE06": 2.4, "DD-r²SCAN": 2.55, "HISS": 2.61, "r²SCAN": 2.28}, {"member": "(-1/-2)", "note": "-2 is never the stable charge. Its own record has further notes. In P_Si(-1), P has left its site. In P_Si(-2), P has left its site. HSE06's, DD-r²SCAN's, HISS's and r²SCAN's rest on an extended curve.", "HSE06": 1.82, "DD-r²SCAN": 2.01, "HISS": 2.09, "r²SCAN": 1.74}, {"member": "(-2/-3)", "note": "-2 is never the stable charge. Its own record has further notes. In P_Si(-2), P has left its site. In P_Si(-3), P has left its site.", "HSE06": 1.32, "DD-r²SCAN": 1.37, "HISS": 1.39, "r²SCAN": 1.28}], "agreement": {"margin": 0.03, "all methods": {"on_each_member's_sign": {"agree": 4, "disagree": 0}, "on_each_pair's_order": {"agree": 6, "disagree": 0}}, "DD-r²SCAN against HSE06": {"on_each_member's_sign": {"agree": 4, "disagree": 0}, "on_each_pair's_order": {"agree": 6, "disagree": 0}, "mean_difference": 0.115, "mean_absolute_difference_as_percent_of_the_mean_size": 6.5, "mean_absolute_difference_in_changes_between_members_as_percent_of_their_mean_size": 14.3}, "HISS against HSE06": {"on_each_member's_sign": {"agree": 4, "disagree": 0}, "on_each_pair's_order": {"agree": 6, "disagree": 0}, "mean_difference": 0.185, "mean_absolute_difference_as_percent_of_the_mean_size": 10.4, "mean_absolute_difference_in_changes_between_members_as_percent_of_their_mean_size": 17.8}, "r²SCAN against HSE06": {"on_each_member's_sign": {"agree": 4, "disagree": 0}, "on_each_pair's_order": {"agree": 6, "disagree": 0}, "mean_difference": -0.06, "mean_absolute_difference_as_percent_of_the_mean_size": 3.4, "mean_absolute_difference_in_changes_between_members_as_percent_of_their_mean_size": 11.5}}}, {"quantity": "the classical barrier to capturing an electron, in eV, where the level is in the gap and the curves give one under 2.5", "methods_and_checks": ["DFT, in supercells of 120 to 224 sites, with the screened hybrid HSE06, r²SCAN with 1/ε∞ of exact exchange (DD-r²SCAN), the middle-range hybrid HISS and plain r²SCAN. Each has its own band edges and its own curves, along the line between the two charges' minima. A small v is a vacancy. These missed their lab check: half of 16 in HSE06 were 0.12 to 2.3 eV where the measured activation energy is under 0.09, so a high one doesn't show that the real capture is slow."], "members": [{"member": "(+1/0)", "note": "0 is never the stable charge. HSE06's, DD-r²SCAN's, HISS's and r²SCAN's rest on an extended curve.", "HSE06": 0.01, "DD-r²SCAN": 0.01, "HISS": 0.01, "r²SCAN": 0.01}, {"member": "(0/-1)", "note": "0 is never the stable charge. Its own record has further notes. In P_Si(-1), P has left its site.", "HSE06": 0.0, "HISS": 0.0, "r²SCAN": 0.03}, {"member": "(-1/-2)", "note": "-2 is never the stable charge. Its own record has further notes. In P_Si(-1), P has left its site. In P_Si(-2), P has left its site. DD-r²SCAN's and HISS's rest on an extended curve.", "DD-r²SCAN": 0.09}, {"member": "(-2/-3)", "note": "-2 is never the stable charge. Its own record has further notes. In P_Si(-2), P has left its site. In P_Si(-3), P has left its site.", "HSE06": 0.01, "DD-r²SCAN": 0.02, "HISS": 0.0, "r²SCAN": 0.03}]}, {"quantity": "the classical barrier to capturing a hole, in eV, where the level is in the gap and the curves give one under 2.5", "methods_and_checks": ["DFT, in supercells of 120 to 224 sites, with the screened hybrid HSE06, r²SCAN with 1/ε∞ of exact exchange (DD-r²SCAN), the middle-range hybrid HISS and plain r²SCAN. Each has its own band edges and its own curves, along the line between the two charges' minima. A small v is a vacancy. These missed their lab check: half of 16 in HSE06 were 0.12 to 2.3 eV where the measured activation energy is under 0.09, so a high one doesn't show that the real capture is slow."], "members": [{"member": "(+1/0)", "note": "0 is never the stable charge."}, {"member": "(0/-1)", "note": "0 is never the stable charge. Its own record has further notes. In P_Si(-1), P has left its site. HSE06's is 0.1 to 0.5, by where the extension begins. HISS's rests on an extended curve. In HSE06 the range of the hole's barrier includes an extension from a point at which two orbitals seem to mix, which tends to be too high. In r²SCAN the carrier moves to other atoms on the way to the valence band, and the curves follow it."}, {"member": "(-1/-2)", "note": "-2 is never the stable charge. Its own record has further notes. In P_Si(-1), P has left its site. In P_Si(-2), P has left its site. HSE06's is over 2.5."}, {"member": "(-2/-3)", "note": "-2 is never the stable charge. Its own record has further notes. In P_Si(-2), P has left its site. In P_Si(-3), P has left its site. HSE06's is over 2.5."}]}]}